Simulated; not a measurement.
{"formula": "Hf3Rh2Ir", "space_group": "P-3m1", "property": "relaxed structure and formation energy", "method": {"name": "r²SCAN", "program": "dft", "known_error": "On alloys and other crystals with few anions or none in our tests, it missed measured formation enthalpies by 0.05 eV per atom and volumes by 1.5% on average. Its competing phases and elements may have used any of our builds. Put on one zero, their energies agreed within 0.13 meV per atom in nine of ten, but about one magnetic run in fifty ended in another state."}, "notes": ["A learned potential took the relaxation's first steps, and DFT finished it. No distortion of lower symmetry was looked for, except any that an order of spins or orbitals brings, so the crystal may be unstable against one.", "The values with spin–orbit coupling rest on a further run, with no atom moved. All the others leave it out.", "The hull is built from a list of measured and predicted phases of these elements, in the same method. Most of those were relaxed by a learned potential and then loosely by DFT, which in a few left the potential's cell as it was.", "In our tests the cohesive energies of 22 transition metals missed by 0.4 eV per atom on average, and a compound carries its elements' errors in proportion.", "The states at the Fermi level are averaged over about 0.1 eV.", "A label such as Hf1 counts that element's sites, in the structure's order.", "The formation energy is relative to hcp Hf, fcc Rh and fcc Ir.", "Our list of phases has no other structure of this formula, so none was compared."], "structure": {"cell": {"a": 4.607, "c": 5.646}, "sites": [["Hf", "1a", 0, 0, 0], ["Hf", "2d", "1/3", "2/3", 0.3356], ["Rh", "2d", "1/3", "2/3", 0.8479], ["Ir", "1b", 0, 0, 0.5]], "relaxed_in": "r²SCAN", "before_relaxation": {"source": "a calculated one from the Alexandria database", "space_group": "P-3m1", "cell": {"a": 4.62, "c": 5.692}, "sites": [["Hf", "1a", 0, 0, 0], ["Hf", "2d", "1/3", "2/3", 0.3357], ["Rh", "2d", "1/3", "2/3", 0.8451], ["Ir", "1b", 0, 0, 0.5]]}}, "values": {"formation_energy_eV_per_atom": -0.923, "energy_above_hull_meV_per_atom": 77, "cohesive_energy_eV_per_atom": 7.11, "band_gap_eV": 0.0, "states_at_fermi_level_per_eV_per_atom": 0.82, "unenhanced_sommerfeld_coefficient_mJ_per_K2_per_mol_of_atoms": 1.93, "density_g_per_cm3": 14.93, "volume_Å3_per_atom": 17.3, "magnetic_order": "none", "formation_energy_with_spin_orbit_eV_per_atom": -0.93, "band_gap_with_spin_orbit_eV": 0.0, "states_at_fermi_level_with_spin_orbit_per_eV_per_atom": 0.8, "dimensions_of_bonding": 3, "is_polar": false, "nearest_neighbours_Å": {"Hf–Rh": 2.75, "Hf–Ir": 2.82}, "neighbours": {"Hf1": "6 Rh at 2.80 Å, 2 Ir at 2.82 Å and 6 Hf at 3.27 Å", "Hf2": "5 Rh (1 at 2.75, 3 at 2.85 and 1 at 2.89 Å), 3 Ir at 2.82 Å and 6 Hf (3 at 3.24 and 3 at 3.27 Å)", "Rh": "8 Hf at 2.75 to 2.89 Å, 3 Rh at 3.17 Å and 3 Ir at 3.31 Å", "Ir": "8 Hf at 2.82 Å and 6 Rh at 3.31 Å"}, "lowest_mixture_of_other_formulas": [{"formula": "Hf2RhIr", "space_group": "Cmcm", "share_of_atoms": 0.667, "formation_energy_eV_per_atom": -1.027, "structure_is_from": "OQMD"}, {"formula": "HfRh", "space_group": "Cmcm", "share_of_atoms": 0.333, "formation_energy_eV_per_atom": -0.946, "structure_is_by_analogy": true}], "energy_above_that_mixture_meV_per_atom": 77}, "notes_on_the_results": {"notes": ["No lower state came from starting with parallel or opposed spins."]}, "run_times": {"relaxation_and_ground_state": ["The learned potential PET-MAD, first guess at the structure, which DFT may not use (6 atoms): 18 s on 4 vCPUs (AMD EPYC).", "r²SCAN single point, 11 runs: from 9 s (6 atoms, 486 k-points, light settings) to 25 s (12 atoms, 243 k-points, spin-polarised, light settings) on 4 vCPUs (AMD EPYC), summing to 2.7 min.", "r²SCAN single point, 2 runs (12 atoms, spin-polarised, light settings): 17 s (224 k-points) and 20 s (256 k-points) on 16 vCPUs (AMD EPYC).", "r²SCAN relaxation (6 atoms, 448 k-points, 5 steps): 18 s on 4 vCPUs (AMD EPYC).", "r²SCAN single point with band energies (6 atoms, 525 k-points, bands at 231 k-points): 24 s on 4 vCPUs (AMD EPYC).", "r²SCAN single point with density of states (6 atoms, 240 k-points, 1,920-point k-mesh for the density of states): 21 s on 4 vCPUs (AMD EPYC).", "r²SCAN+SOC single point with density of states (6 atoms, 240 k-points, 1,920-point k-mesh for the density of states): 24 s on 16 vCPUs (AMD EPYC).", "Together these used 32 vCPU-minutes."]}}